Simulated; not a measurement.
{"series": "Li between the atoms in different crystals, at a charge of +1, as a scatterer of heat", "what_changes": "the host, in order of its own conductivity", "about": "These values are gathered from the members' own records, and the series may have further members that aren't given here. A pair of members is compared in the methods that have both. The methods disagree on it if two put it in opposite orders, each by more than any stated margin, and it's otherwise too close to tell if one is within that margin. Signs are counted likewise. A percentage is null where the mean size is within the margin. Agreement between methods doesn't show that they're right.", "quantities": [{"quantity": "the thermal resistivity that 1e20 defects per cm³ add at 300 K, in m K/kW", "methods_and_checks": ["Each value is from VASP's force constants in that method, our T-matrix for one defect, and phono3py's Boltzmann equation, with our own sum over the three lowest branches. HSE06 and PBEsol take part of their force constants from r²SCAN, so the three aren't independent. Scattering by free carriers is left out, and for dopants that give them the measured added resistivity is typically four times r²SCAN's. For other impurities r²SCAN's is typically off by a factor of 1.6, either way. Both missed our pass mark of 1.5. Defects nearly always lower the conductivity, so the tally of signs says little here."], "members": [{"member": "In2O3", "r²SCAN": 5.18, "HSE06": 5.32, "PBEsol": 5.31}, {"member": "monoclinic HfO2", "note": "It's rough in HSE06, for a reason that its own record gives.", "r²SCAN": 7.04, "HSE06": 7.95, "PBEsol": 6.85}, {"member": "α-Ga2O3", "r²SCAN": 3.96, "HSE06": 4.41, "PBEsol": 4.56}, {"member": "β-Ga2O3", "r²SCAN": 7.57, "HSE06": 7.13, "PBEsol": 8.31}, {"member": "ordered InGaZnO4", "r²SCAN": 5.92, "HSE06": 5.35, "PBEsol": 5.82}, {"member": "InAs", "r²SCAN": 8.11, "HSE06": 6.72, "PBEsol": 10.5}, {"member": "Al2O3", "r²SCAN": 2.19, "HSE06": 2.23, "PBEsol": 2.35}, {"member": "GaAs", "r²SCAN": 4.39, "HSE06": 4.02, "PBEsol": 4.33}, {"member": "ZnO", "r²SCAN": 7.26, "HSE06": 5.59, "PBEsol": 6.91}, {"member": "SnO2", "r²SCAN": 3.76, "HSE06": 3.63, "PBEsol": 4.35}, {"member": "MgO", "r²SCAN": 5.49, "HSE06": 5.69, "PBEsol": 6.29}, {"member": "Ge", "r²SCAN": 2.05, "HSE06": 1.89, "PBEsol": 2.18}, {"member": "InP", "r²SCAN": 7.88, "HSE06": 6.77, "PBEsol": 8.72}, {"member": "ordered SiGe", "r²SCAN": 1.5, "HSE06": 1.44, "PBEsol": 1.78}, {"member": "Si", "r²SCAN": 1.29, "HSE06": 1.16, "PBEsol": 1.36}, {"member": "β-Si3N4", "note": "It's rough in every method, for a reason that its own record gives. Our conductivity of pure β-Si3N4 is 1.5 to 2 times the measured one.", "r²SCAN": 0.853, "HSE06": 0.901, "PBEsol": 1.05}, {"member": "GaN", "r²SCAN": 2.1, "HSE06": 2.0, "PBEsol": 2.2}, {"member": "AlN", "r²SCAN": 1.26, "HSE06": 1.26, "PBEsol": 1.45}, {"member": "BeO", "r²SCAN": 1.52, "HSE06": 1.36, "PBEsol": 1.31}, {"member": "4H-SiC", "r²SCAN": 0.537, "HSE06": 0.526, "PBEsol": 0.577}, {"member": "BP", "r²SCAN": 0.64, "HSE06": 0.629, "PBEsol": 0.675}, {"member": "3C-SiC", "r²SCAN": 0.613, "HSE06": 0.609, "PBEsol": 0.685}, {"member": "cubic BN", "r²SCAN": 0.458, "HSE06": 0.38, "PBEsol": 0.412}, {"member": "BAs", "r²SCAN": 2.47, "HSE06": 2.35, "PBEsol": 2.55}, {"member": "diamond", "r²SCAN": 0.382, "HSE06": 0.307, "PBEsol": 0.361}], "agreement": {"all methods": {"on_each_member's_sign": {"agree": 25, "disagree": 0}, "on_each_pair's_order": {"agree": 284, "disagree": 16}}, "HSE06 against r²SCAN": {"on_each_member's_sign": {"agree": 25, "disagree": 0}, "on_each_pair's_order": {"agree": 288, "disagree": 12}, "mean_difference": -0.192, "mean_absolute_difference_as_percent_of_the_mean_size": 9.9, "mean_absolute_difference_in_changes_between_members_as_percent_of_their_mean_size": 17.5}, "PBEsol against r²SCAN": {"on_each_member's_sign": {"agree": 25, "disagree": 0}, "on_each_pair's_order": {"agree": 292, "disagree": 8}, "mean_difference": 0.259, "mean_absolute_difference_as_percent_of_the_mean_size": 10.0, "mean_absolute_difference_in_changes_between_members_as_percent_of_their_mean_size": 16.4}}}, {"quantity": "the fall in the conductivity, as a mean over directions, at 300 K with 1e20 defects per cm³, in per cent", "methods_and_checks": ["Each value is from VASP's force constants in that method, our T-matrix for one defect, and phono3py's Boltzmann equation, with our own sum over the three lowest branches. HSE06 and PBEsol take part of their force constants from r²SCAN, so the three aren't independent. Scattering by free carriers is left out, and for dopants that give them the measured added resistivity is typically four times r²SCAN's. For other impurities r²SCAN's is typically off by a factor of 1.6, either way. Both missed our pass mark of 1.5. Defects nearly always lower the conductivity, so the tally of signs says little here."], "members": [{"member": "In2O3", "r²SCAN": 6.3, "HSE06": 6.1, "PBEsol": 6.1}, {"member": "monoclinic HfO2", "note": "It's rough in HSE06, for a reason that its own record gives.", "r²SCAN": 8.4, "HSE06": 9.4, "PBEsol": 8.3}, {"member": "α-Ga2O3", "r²SCAN": 6.0, "HSE06": 6.0, "PBEsol": 6.4}, {"member": "β-Ga2O3", "r²SCAN": 12.6, "HSE06": 10.5, "PBEsol": 12.5}, {"member": "ordered InGaZnO4", "r²SCAN": 12.7, "HSE06": 12.0, "PBEsol": 12.0}, {"member": "InAs", "r²SCAN": 17.0, "HSE06": 16.0, "PBEsol": 18.4}, {"member": "Al2O3", "r²SCAN": 7.8, "HSE06": 7.5, "PBEsol": 7.8}, {"member": "GaAs", "r²SCAN": 15.9, "HSE06": 15.9, "PBEsol": 13.8}, {"member": "ZnO", "r²SCAN": 24.9, "HSE06": 22.4, "PBEsol": 23.3}, {"member": "SnO2", "r²SCAN": 15.1, "HSE06": 14.8, "PBEsol": 14.4}, {"member": "MgO", "r²SCAN": 21.7, "HSE06": 22.6, "PBEsol": 24.1}, {"member": "Ge", "r²SCAN": 10.6, "HSE06": 10.7, "PBEsol": 9.5}, {"member": "InP", "r²SCAN": 33.3, "HSE06": 32.2, "PBEsol": 31.4}, {"member": "ordered SiGe", "r²SCAN": 16.1, "HSE06": 16.1, "PBEsol": 16.1}, {"member": "Si", "r²SCAN": 17.0, "HSE06": 16.2, "PBEsol": 14.7}, {"member": "β-Si3N4", "note": "It's rough in every method, for a reason that its own record gives. Our conductivity of pure β-Si3N4 is 1.5 to 2 times the measured one.", "r²SCAN": 15.1, "HSE06": 15.7, "PBEsol": 14.7}, {"member": "GaN", "r²SCAN": 33.2, "HSE06": 31.9, "PBEsol": 32.7}, {"member": "AlN", "r²SCAN": 29.9, "HSE06": 29.6, "PBEsol": 30.9}, {"member": "BeO", "r²SCAN": 34.7, "HSE06": 33.9, "PBEsol": 32.5}, {"member": "4H-SiC", "r²SCAN": 18.1, "HSE06": 19.3, "PBEsol": 19.3}, {"member": "BP", "r²SCAN": 22.4, "HSE06": 24.4, "PBEsol": 24.3}, {"member": "3C-SiC", "r²SCAN": 22.6, "HSE06": 24.0, "PBEsol": 24.1}, {"member": "cubic BN", "r²SCAN": 26.5, "HSE06": 25.1, "PBEsol": 25.8}, {"member": "BAs", "r²SCAN": 78.1, "HSE06": 79.2, "PBEsol": 76.1}, {"member": "diamond", "r²SCAN": 46.3, "HSE06": 43.6, "PBEsol": 44.5}], "agreement": {"margin": 1.0, "all methods": {"on_each_member's_sign": {"agree": 25, "disagree": 0}, "on_each_pair's_order": {"agree": 271, "disagree": 2, "too_close_to_tell": 27}}, "HSE06 against r²SCAN": {"on_each_member's_sign": {"agree": 25, "disagree": 0}, "on_each_pair's_order": {"agree": 275, "disagree": 2, "too_close_to_tell": 23}, "mean_difference": -0.288, "mean_absolute_difference_as_percent_of_the_mean_size": 4.3, "mean_absolute_difference_in_changes_between_members_as_percent_of_their_mean_size": 9.0}, "PBEsol against r²SCAN": {"on_each_member's_sign": {"agree": 25, "disagree": 0}, "on_each_pair's_order": {"agree": 275, "disagree": 0, "too_close_to_tell": 25}, "mean_difference": -0.344, "mean_absolute_difference_as_percent_of_the_mean_size": 5.1, "mean_absolute_difference_in_changes_between_members_as_percent_of_their_mean_size": 10.3}}}]}